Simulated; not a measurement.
{"formula": "SrCaV(PO4)2", "space_group": "P-1", "property": "orbital make-up of the electronic states", "method": {"name": "r²SCAN+U (U = 1 eV on V), with Löwdin's projections of the states", "program": "our DFT code", "known_error": "In our tests on eleven compounds of Cr to Ni, VASP's U, which acts on other orbitals than our DFT code's, gave the d states 1 to 9 points more of the valence edge, in one made the lowest empty state another band's, and moved the d states' centre up by up to 0.4 eV and the anion's p down by up to 0.6 in the five where those were compared, while another choice of orbitals often changes a share by 10 to 60% of itself."}, "notes": ["Our DFT code projects the states on free atoms' orbitals, made orthogonal by Löwdin's method, and our own script averages over energy, so counts and shares are approximate.", "A shell's centre is the mean energy of the middle 80% of its filled states, over all its element's atoms, and its marks are the means around their 10% and 90% points. Its count includes its share of the bonds, so a formally empty shell has one too.", "What a shell has below the lowest energy that is counted, as in the 2s bands of N, O and F, is left out, so its count can be short.", "Energies are from the valence-band top, and states are counted down to −12 eV. A shell may have gaps between its marks, so its centre is a mean and needn't be a level. Weight in a distant band can pull a mark far out, and the centre too.", "The U lowers the filled states of the shell that it acts on and raises the empty ones, so these figures depend on its size.", "The shares of the highest filled and the lowest empty state are means over any states that are degenerate with them. Those within 0.3 eV can differ, since a flatter band nearby can outweigh that state.", "The rest of the states lies in shells that aren't named, such as most elements' outer s, or in no orbital, as between the atoms. At the lowest empty state it is so large that the named shells are a poor description. Most metals' empty p shells aren't projected on, so their neighbours' counts and shares take in part of that weight.", "The empty d shells of Sr and Ca are projected on for the shares, and not for the counts.", "The d shells of Sr and Ca are wide enough to take in part of the neighbours' states, so their weight in the filled states can be too high.", "The remaining notes are on the crystal's structure and ground state.", "In our tests on oxides, the gap in r²SCAN with a U missed measured ones by 0.5 eV on average, and was about as often too wide as too narrow.", "r²SCAN+U can choose the wrong magnetic order, or give one to a crystal that really has none."], "values": {"filled_shells": {"V 3d": {"electrons_per_atom": 3.5, "centre_eV": -0.88, "lower_mark_eV": -5.8, "upper_mark_eV": 0.0}, "P 3p": {"electrons_per_atom": 1.0, "centre_eV": -7.52, "lower_mark_eV": -8.2, "upper_mark_eV": -5.6}, "O 2p": {"electrons_per_atom": 5.1, "centre_eV": -5.25, "lower_mark_eV": -8.3, "upper_mark_eV": -3.1}}, "shares_within_0.3_eV_of_the_valence_band_top_percent": {"V 3d": 88, "O 2p": 10, "Ca 3d": 1, "the rest": 1}, "shares_within_0.3_eV_of_the_conduction_band_bottom_percent": {"V 3d": 55, "O 2p": 6, "Ca 3d": 3, "P 3p": 2, "Sr 4d": 2, "the rest": 32}, "shares_of_the_highest_filled_state_percent": {"V 3d": 87, "O 2p": 11, "the rest": 1}, "shares_of_the_lowest_empty_state_percent": {"V 3d": 20, "Sr 4d": 4, "Ca 3d": 3, "O 2p": 3, "P 3p": 1, "the rest": 69}}, "structure": {"cell": {"a": 5.669, "b": 6.832, "c": 9.48, "alpha": 109.39, "beta": 101.53, "gamma": 97.84}, "sites": [["Sr", "2i", 0.2256, 0.1981, 0.4365], ["Ca", "2i", 0.5218, 0.4288, 0.1664], ["V", "2i", 0.1438, 0.8541, 0.0612], ["P", "2i", 0.1236, 0.5856, 0.2795], ["P", "2i", 0.3457, 0.032, 0.7976], ["O", "2i", 0.0965, 0.4178, 0.1162], ["O", "2i", 0.1004, 0.4602, 0.6597], ["O", "2i", 0.1386, 0.965, 0.8693], ["O", "2i", 0.1563, 0.8061, 0.2689], ["O", "2i", 0.2384, 0.0165, 0.6341], ["O", "2i", 0.361, 0.5649, 0.3821], ["O", "2i", 0.4605, 0.1094, 0.1998], ["O", "2i", 0.4975, 0.2597, 0.9088]], "relaxed_in": "r²SCAN+U (U = 1 eV on V)", "starting_structure": "a calculated one from the Materials Project"}, "ground_state": {"method": "r²SCAN+U", "program": "our DFT code", "energy_above_hull_meV_per_atom": 29, "magnetic_order": "antiferromagnetic"}, "run_times": {"this_property": ["Our DFT code, r²SCAN+U single point with density of states, 2 runs (52 atoms, 36 k-points, 315-point k-mesh for the density of states, spin-polarised): 7.5 to 10 min each on 16 vCPUs (AMD EPYC).", "Of these, the runs added for the analysis of the shells (methods run: r²SCAN+U) used 2.0 vCPU-hours.", "Of these, the runs added for the analysis of the band edges (methods run: r²SCAN+U) used 2.7 vCPU-hours.", "A calculation may also rest on runs that weren't added for it."]}}